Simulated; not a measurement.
{"formula": "Cs6HCl2F3", "space_group": "C2/m", "property": "refractive index and optical absorption", "method": {"name": "r²SCAN+rVV10 by independent particles, moved to HSE06's gap, without excitons, local fields, phonons or spin–orbit coupling", "program": "dft", "known_error": "In our tests on 54 crystals with direct gaps over 1.2 eV, it missed the refractive index measured below the gap by 3% on average, while Abbe numbers were about a quarter too high, and absorption near the edge was often only half the measured."}, "notes": ["The onsets rest on HSE06's gap, which is too narrow in such halides, and leave out excitons, which lower a real edge and so take back part of that error. In our tests on five, that gap lay from 1.5 eV under the measured edge of absorption to 0.3 above it.", "Coordinates of k are in the reciprocal axes of the conventional cell.", "The remaining notes are on the crystal's structure and ground state.", "The gap in r²SCAN+rVV10 is typically 20 to 30% too narrow, by our tests."], "values": {"refractive_index_at_long_wavelengths": 1.59, "electronic_permittivity": 2.53, "refractive_index_at_589_nm": 1.61, "refractive_index_at_589_nm_by_polarisation": {"at 49° from a": 1.61, "along b": 1.61, "at 34° from c": 1.62}, "birefringence_at_long_wavelengths": 0.012, "birefringence_at_589_nm": 0.014, "abbe_number": 41, "onset_of_direct_absorption_at_1_per_μm_eV": 4.76, "onset_above_band_gap_eV": 0.3, "onset_of_direct_absorption_at_10_per_μm_eV": 5.08, "direct_absorption_at_589_nm_per_μm": 0, "efficiency_of_an_ideal_solar_cell_0.5_μm_thick_by_direct_absorption_percent": 0.0}, "structure": {"cell": {"a": 19.649, "b": 4.43, "c": 9.062, "beta": 104.81}, "sites": [["Cs", "4i", 0.1558, 0, 0.6088], ["Cs", "4i", 0.171, 0, 0.0584], ["Cs", "4i", 0.4914, 0, 0.2548], ["H", "2a", 0, 0, 0], ["Cl", "4i", 0.3325, 0, 0.6645], ["F", "2c", 0, 0, 0.5], ["F", "4i", 0.3329, 0, 0.162]], "relaxed_in": "r²SCAN+rVV10", "starting_structure": "a calculated one from the Alexandria database"}, "ground_state": {"method": "r²SCAN+rVV10", "program": "dft", "energy_above_hull_meV_per_atom": 39, "magnetic_order": "none"}, "notes_on_the_results": {"notes": ["Every transition is moved up by 0.82 eV, which makes the least direct gap 4.51 eV, as in HSE06. The band gap in HSE06 is 4.46 eV, and without phonons nothing is absorbed between the two.", "The transition across r²SCAN+rVV10's least direct gap, at the zone-boundary point k = (0.5, 0.5, 0), is forbidden or nearly so: its Kane energy 2|p|²/m is under 0.01 eV. No transition at that point up to 3.0 eV higher has a mean Kane energy of 1 eV.", "Some polarisation reaches 1 per μm at 4.75 eV, and at 4.92 eV all of them do, a spread of 0.18 eV. The first polarisation lies at 6° from c and the last perpendicular to the bc plane, 85° apart.", "Up to 12 eV, the mean ε₂, smoothed by 0.1 eV, has 5 peaks, of which the lowest in energy and the most prominent are 0.91 at 5.2 eV, 1.7 at 9.2 eV, 2.1 at 9.9 eV and 2.3 at 10.6 eV."]}, "run_times": {"this_property": ["HSE06 single point with band energies (12 atoms, 15 k-points, bands at 6 k-points): 23 s on 16 vCPUs (Intel Xeon).", "r²SCAN+rVV10 single point with independent-particle optics (12 atoms, 60 k-points, 112 bands, k·p interpolation between the k-points): 1.9 min on 4 vCPUs (Intel Xeon).", "r²SCAN+rVV10 single point with independent-particle optics (12 atoms, 60 k-points, 1 k-point for the optics, 32 empty bands): 56 s on 4 vCPUs (Intel Xeon).", "Together these used 18 vCPU-minutes."]}}